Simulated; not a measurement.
{"formula": "Sr3Ga2HfO8", "space_group": "P-3m1", "property": "effective masses", "method": {"name": "r²SCAN without spin–orbit coupling or phonons, as the bare bands' conductivity masses, averaged over each edge's carriers at 300 K", "program": "The DFT code and BoltzTraP2 26.3.1", "known_error": "We have no test on bands as narrow as its holes', whose masses depend strongly on the functional, and whose real carriers often hop as small polarons, while in our tests the electrons' masses of 12 semiconductors were 8% off HSE06's."}, "notes": ["A carrier's mass is the harmonic mean over directions.", "The distance to the next band is the least at one k-point, among the states within 0.1 eV of the edge.", "The remaining notes are on the crystal's structure and ground state.", "The gap in r²SCAN is typically 20 to 30% too narrow, by our tests."], "values": {"electron_mass_mₑ": 0.43, "electron_masses_by_direction_mₑ": {"in the ab plane": 0.43, "along c": 0.44}, "electron_density_of_states_mass_mₑ": 0.43, "effective_density_of_conduction_states_at_300_K_per_cm3": 7e+18, "conduction_bottom_at": "Γ", "distance_to_the_next_conduction_band_eV": 1.21, "hole_mass_mₑ": 6.6, "hole_masses_by_direction_mₑ": {"in the ab plane": 5.1, "along c": 16}, "hole_density_of_states_mass_mₑ": 9.5, "effective_density_of_valence_states_at_300_K_per_cm3": 7.4e+20, "valence_top_at": "K", "distance_to_the_next_valence_band_eV": 0.0}, "structure": {"cell": {"a": 5.688, "c": 7.153}, "sites": [["Sr", "1a", 0, 0, 0], ["Sr", "2d", "1/3", "2/3", 0.3548], ["Ga", "2d", "1/3", "2/3", 0.7958], ["Hf", "1b", 0, 0, 0.5], ["O", "2d", "1/3", "2/3", 0.0409], ["O", "6i", 0.1667, 0.8333, 0.6732]], "relaxed_in": "r²SCAN", "starting_structure": "a calculated one from the Alexandria database"}, "ground_state": {"method": "r²SCAN", "program": "dft", "energy_above_hull_meV_per_atom": 79, "magnetic_order": "none"}, "run_times": {"this_property": ["r²SCAN single point with band energies, 3 runs (14 atoms, 4×4×4 k-mesh): from 9 s (bands at 58 k-points) to 13 s (bands at 38 k-points) on 4 vCPUs (AMD EPYC), summing to 32 s.", "r²SCAN single point with band energies, 3 runs (14 atoms, 4×4×4 k-mesh): from 6 s (bands at 173 k-points) to 14 s (bands at 320 k-points) on 16 vCPUs (AMD EPYC), summing to 30 s.", "BoltzTraP2, band interpolation and Boltzmann transport (14 atoms, 4 bands, 251 irreducible k-points): 10 s on 4 vCPUs (Intel Xeon).", "Together these used 11 vCPU-minutes."]}}